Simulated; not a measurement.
{"formula": "Ca3Zn3Al", "space_group": "Cmcm", "property": "electric field gradients and quadrupole couplings", "method": {"name": "r²SCAN", "program": "dft", "known_error": "In our tests on 74 crystals, 83 quadrupole couplings of various elements lay typically 10% from the measured ones, and within 25% four times in five, though small ones can be far off."}, "notes": ["The gradients are for atoms at rest. Vzz is the tensor's principal value of largest size. A coupling is the size of eQVzz/h, for the isotope's tabulated quadrupole moment Q (Stone, IAEA, INDC(NDS)-0833, 2021). A site's number counts its element's sites in the structure's order."], "caution": "Some of these results are doubtful; see the notes after them.", "values": {"sites": {"Ca1": {"Vzz_1e21_V_per_m2": 1.0, "asymmetry": 0.6, "isotope": "43Ca", "quadrupole_coupling_size_MHz": 0.99, "highest_NQR_line_MHz": 0.204}, "Ca2": {"Vzz_1e21_V_per_m2": -1.31, "asymmetry": 0.6, "isotope": "43Ca", "quadrupole_coupling_size_MHz": 1.29, "highest_NQR_line_MHz": 0.267}, "Zn1": {"Vzz_1e21_V_per_m2": 2.64, "asymmetry": 0.63, "isotope": "67Zn", "quadrupole_coupling_size_MHz": 7.78, "highest_NQR_line_MHz": 2.19}, "Zn2": {"Vzz_1e21_V_per_m2": 4.81, "asymmetry": 0.29, "isotope": "67Zn", "quadrupole_coupling_size_MHz": 14.2, "highest_NQR_line_MHz": 4.19}, "Al": {"Vzz_1e21_V_per_m2": 1.35, "asymmetry": 0.64, "Vzz_axis": "at 88° to its shortest bond (to Zn)", "isotope": "27Al", "quadrupole_coupling_size_MHz": 4.79, "highest_NQR_line_MHz": 1.34}}}, "structure": {"cell": {"a": 4.396, "b": 10.877, "c": 13.914}, "sites": [["Ca", "4c", 0, 0.0128, 0.25], ["Ca", "8f", 0, 0.2766, 0.6048], ["Zn", "4c", 0, 0.314, 0.25], ["Zn", "8f", 0, 0.4359, 0.089], ["Al", "4a", 0, 0, 0]], "relaxed_in": "r²SCAN", "starting_structure": "a guess, made by putting other elements into another crystal's structure, and relaxing or resizing it with learned potentials"}, "ground_state": {"method": "r²SCAN", "program": "dft", "energy_above_hull_meV_per_atom": 2, "magnetic_order": "none"}, "notes_on_the_results": {"notes": ["By Löwdin's projections, Al's p orbital along the axis of Vzz holds 1.12 electrons, and the two across it 1.12 each on average. These counts move charge from anions to cations, so they compare only between sites with like neighbours, and to about 0.03 electron. In our tests an imbalance of under 0.2 electron followed the gradient poorly.", "At Ca1, Ca2, Zn1 and Zn2, a coarser mesh of k-points may change the gradient by up to a quarter, or by 0.04 × 10²¹ V/m² where it is small.", "The remaining notes are on the crystal's structure and ground state.", "Learned potentials relaxed some other structures of this formula and put them higher, and DFT didn't calculate them, so one may still be lower."]}, "run_times": {"this_property": ["r²SCAN single point with electric field gradients, 2 runs (14 atoms): 11 s (288 k-points) and 22 s (648 k-points) on 16 vCPUs (AMD EPYC).", "r²SCAN single point (14 atoms, 288 k-points): 16 s on 16 vCPUs (AMD EPYC).", "Together these used 13 vCPU-minutes."]}}